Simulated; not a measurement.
{"formula": "C18H14N2O4", "space_group": "P-1", "property": "relaxed structure and formation energy", "method": {"name": "r²SCAN+rVV10", "program": "dft", "known_error": "On molecular and organic crystals with hydrogen in our tests, none with a Hubbard U, it put 14 formation energies 0.1 eV per atom below their measured enthalpies, and made volumes 5% too small, on average. Its competing phases and elements may have used any of our builds. Put on one zero, their energies agreed within 0.13 meV per atom in nine of ten, but about one magnetic run in fifty ended in another state."}, "notes": ["The hull is built from a list of measured and predicted phases of these elements, in the same method. Most of those were relaxed by a learned potential and then loosely by DFT, which in a few left the potential's cell as it was.", "The formation energy leaves out zero-point energy, which matters with so much hydrogen.", "The cohesive energy is relative to free atoms, and not to free molecules.", "An organic compound can lie far above the hull and still keep, since its bonds change only over high barriers.", "The groups are judged by their atoms' distances, and leave out bonds to metals.", "A label such as C1 counts that element's sites, in the structure's order.", "The formation energy is relative to graphite, H₂ molecules, O₂ molecules and N₂ molecules.", "Our list of phases has no other structure of this formula, so none was compared.", "In a crystal of molecules, the gap in r²SCAN+rVV10 was typically 35 to 45% narrower than by G₀W₀ in our tests."], "structure": {"cell": {"a": 6.678, "b": 6.759, "c": 8.209, "alpha": 99.3, "beta": 96.85, "gamma": 106.54}, "sites": [["C", "2i", 0.0279, 0.419, 0.0404], ["C", "2i", 0.0413, 0.8339, 0.7817], ["C", "2i", 0.101, 0.6871, 0.8586], ["C", "2i", 0.211, 0.3636, 0.0192], ["C", "2i", 0.2573, 0.2114, 0.0979], ["C", "2i", 0.3094, 0.5409, 0.5105], ["C", "2i", 0.3582, 0.391, 0.5905], ["C", "2i", 0.3943, 0.8047, 0.3257], ["C", "2i", 0.4499, 0.6502, 0.4188], ["H", "2i", 0.1394, 0.916, 0.702], ["H", "2i", 0.1612, 0.5744, 0.5166], ["H", "2i", 0.1941, 0.9613, 0.291], ["H", "2i", 0.2476, 0.6578, 0.8379], ["H", "2i", 0.2475, 0.3027, 0.6591], ["H", "2i", 0.3185, 0.4345, 0.9413], ["H", "2i", 0.3946, 0.1606, 0.0798], ["O", "2i", 0.2259, 0.8534, 0.3635], ["O", "2i", 0.4963, 0.8755, 0.222], ["N", "2i", 0.1349, 0.1159, 0.1973]], "relaxed_in": "r²SCAN+rVV10", "before_relaxation": {"source": "a measured one from the Crystallography Open Database", "space_group": "P-1", "cell": {"a": 6.783, "b": 6.895, "c": 8.161, "alpha": 98.34, "beta": 95.84, "gamma": 104.62}, "sites": [["C", "2i", 0.0258, 0.4178, 0.0406], ["C", "2i", 0.0522, 0.8373, 0.7851], ["C", "2i", 0.1064, 0.6881, 0.8621], ["C", "2i", 0.2073, 0.3615, 0.0235], ["C", "2i", 0.2494, 0.2086, 0.1024], ["C", "2i", 0.3064, 0.5316, 0.5044], ["C", "2i", 0.3592, 0.384, 0.585], ["C", "2i", 0.3881, 0.8025, 0.3263], ["C", "2i", 0.4461, 0.6476, 0.4188], ["H", "2i", 0.143, 0.9057, 0.7176], ["H", "2i", 0.174, 0.5536, 0.5076], ["H", "2i", 0.1826, 0.956, 0.2869], ["H", "2i", 0.2336, 0.6579, 0.8488], ["H", "2i", 0.263, 0.3048, 0.6427], ["H", "2i", 0.302, 0.428, 0.9578], ["H", "2i", 0.3731, 0.1714, 0.0881], ["O", "2i", 0.2153, 0.8421, 0.3601], ["O", "2i", 0.4924, 0.8798, 0.2272], ["N", "2i", 0.1233, 0.1111, 0.198]]}}, "values": {"formation_energy_eV_per_atom": -0.223, "energy_above_hull_meV_per_atom": 194, "cohesive_energy_eV_per_atom": 5.29, "band_gap_eV": 3.3, "gap_is_direct": false, "least_direct_gap_eV": 3.33, "density_g_per_cm3": 1.55, "volume_Å3_per_atom": 9.08, "magnetic_order": "none", "covalent_groups_of_non_metals_per_formula_unit": {"C10H8N2": 1, "C8H6O4": 1}, "dimensions_of_bonding": 0, "is_polar": false, "nearest_neighbours_Å": {"H–O": 1.06, "C–H": 1.08, "C–O": 1.23, "C–N": 1.33, "C–C": 1.38}, "neighbours": {"C1 and C9": "3 C at 1.39 to 1.49 Å", "C2 and C5": "1 H at 1.08 Å, 1 N at 1.33 to 1.34 Å and 1 C at 1.38 to 1.39 Å (N–C–C 122 to 123°)", "C3, C4, C6 and C7": "1 H at 1.08 Å and 2 C at 1.38 to 1.40 Å (C–C–C 120 to 121°)", "C8": "2 O at 1.23 and 1.32 Å (124° apart) and 1 C at 1.49 Å", "H1, H2, H4, H5, H6 and H7": "1 C at 1.08 Å", "H3": "1 O at 1.06 Å, facing 1 N at 1.50 Å (O–H···N 175°)", "O1": "1 H at 1.06 Å and 1 C at 1.32 Å", "O2": "1 C at 1.23 Å", "N": "2 C at 1.33 and 1.34 Å (119° apart)"}, "lowest_mixture_of_other_formulas": [{"formula": "C", "share_of_atoms": 0.474}, {"formula": "NH3·H2O", "space_group": "Pbca", "share_of_atoms": 0.368, "formation_energy_eV_per_atom": -0.675}, {"formula": "H2O", "space_group": "R-3", "share_of_atoms": 0.158, "formation_energy_eV_per_atom": -1.067, "structure_is_from": "the Materials Project"}], "energy_above_that_mixture_meV_per_atom": 194}, "measured": ["Measured at 100 K: a = 6.783 Å, b = 6.895 Å, c = 8.161 Å, α = 98.34°, β = 95.84° and γ = 104.62° (Acta Crystallographica E, 2012; COD 2235247). The relaxed volume is 4.5% smaller. In the measured cell, the relaxed fractional coordinates put every atom but H within 0.09 Å of its measured place, and every H within 0.20 Å. A measured place of H is often rough, above all where it was found with X-rays, which hardly see H and put it too near the atom that it is bonded to.", "Measured: volume 9.52 Å³/atom (100 K, diffraction)."], "notes_on_the_results": {"notes": ["DFT reaches this structure both by itself and after a learned potential has taken the relaxation's first steps. No distortion of lower symmetry was looked for, except any that an order of spins or orbitals brings, so the crystal may be unstable against one.", "The strongest bonds, judged by their lengths, form separate C₁₀H₈N₂ and C₈H₆O₄ groups, and the shortest contact between those is H–N at 1.50 Å. Between atoms other than H it is O–N at 2.57 Å.", "No moments survive from a start with parallel spins.", "The band gap is indirect, from the zone-boundary point k = (0.5, −0.5, 0) to the zone-boundary point k = (0.5, −0.5, 0.5). The least direct gap lies at the zone-boundary point k = (0.5, −0.5, 0). Here k is in the reciprocal axes of the conventional cell."]}, "run_times": {"relaxation_and_ground_state": ["The learned potential PET-MAD, first guess at the structure, which DFT may not use (38 atoms): 22 s on 4 vCPUs (Intel Xeon).", "r²SCAN+rVV10 single point, 2 runs (38 atoms, 30 k-points, spin-polarised): 11 to 12 s each on 16 vCPUs (AMD EPYC).", "r²SCAN+rVV10 relaxation, 5 runs (38 atoms): from 10 s (30 k-points, 2 steps) to 31 s (30 k-points, 17 steps) on 16 vCPUs (AMD EPYC), summing to 94 s.", "r²SCAN+rVV10 single point with band energies, 3 runs (38 atoms, 30 k-points): from 5 s (bands at 15 k-points) to 21 s (bands at 118 k-points) on 16 vCPUs (AMD EPYC), summing to 32 s.", "Together these used 41 vCPU-minutes."]}}